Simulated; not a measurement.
{"formula": "CaV2O(PO4)2", "space_group": "Pnma", "property": "effective masses", "method": {"name": "r²SCAN+U without spin–orbit coupling or phonons, as the bare bands' conductivity masses, averaged over each edge's carriers at 300 K", "program": "The DFT code and BoltzTraP2 26.3.1"}, "notes": ["A carrier's mass is the harmonic mean over directions.", "The distance to the next band is the least at one k-point, among the states within 0.1 eV of the edge.", "A density-of-states mass is that of one band with both spins which would hold as many carriers.", "The moments are held in their order, which a real crystal may have lost at 300 K. Another order, even of nearly the same energy, can halve or double a heavy mass.", "Values are capped at 50 mₑ. A heavier mass is only rough, and the interpolation's noise can make it far too light.", "These masses can depend strongly on the U, and with the same U two codes differed by a quarter in one of our tests. Real carriers in such a crystal may hop as small polarons, which are left out.", "The remaining notes are on the crystal's structure and ground state.", "In our tests on oxides, the gap in r²SCAN with a U missed measured ones by 0.5 eV on average, and was about as often too wide as too narrow.", "r²SCAN+U can choose the wrong magnetic order, or give one to a crystal that really has none."], "caution": "Some of these results are doubtful; see the notes after them.", "values": {"electron_mass_mₑ": 40, "electron_masses_by_direction_mₑ": {"along b": 15, "along a": "over 50", "along c": "over 50"}, "electron_density_of_states_mass_mₑ": 15, "effective_density_of_conduction_states_at_300_K_per_cm3": 1.4e+21, "conduction_bottom_at": "Γ", "distance_to_the_next_conduction_band_of_its_spin_eV": 0.0, "distance_to_the_conduction_bottom_of_the_other_spin_eV": 1.24, "hole_mass_mₑ": 4.3, "hole_masses_by_direction_mₑ": {"along b": 1.9, "along c": 7.0, "along a": "over 50"}, "hole_density_of_states_mass_mₑ": 3.5, "effective_density_of_valence_states_at_300_K_per_cm3": 1.6e+20, "valence_top_at": "Γ", "distance_to_the_next_valence_band_of_its_spin_eV": 0.0, "distance_to_the_valence_top_of_the_other_spin_eV": 2.35}, "structure": {"cell": {"a": 14.141, "b": 6.485, "c": 7.335}, "sites": [["Ca", "4c", 0.2192, 0.25, 0.1137], ["V", "4a", 0, 0, 0], ["V", "4c", 0.1189, 0.25, 0.6494], ["P", "4c", 0.3095, 0.25, 0.6143], ["P", "4c", 0.4314, 0.25, 0.1391], ["O", "4c", 0.0074, 0.25, 0.505], ["O", "4c", 0.0567, 0.25, 0.8775], ["O", "4c", 0.2357, 0.25, 0.4596], ["O", "4c", 0.2486, 0.25, 0.7883], ["O", "4c", 0.4816, 0.25, 0.3271], ["O", "8d", 0.1281, 0.5549, 0.1092], ["O", "8d", 0.1347, 0.5636, 0.6294]], "relaxed_in": "r²SCAN+U (U = 1 eV on V)", "starting_structure": "a measured one from the Crystallography Open Database"}, "ground_state": {"method": "r²SCAN+U", "program": "dft", "energy_above_hull_meV_per_atom": 0, "magnetic_order": "ferromagnetic", "kind_of_order_is_decided_in_this_method": false}, "notes_on_the_results": {"notes": ["Electrons, whose edge lies at Γ: 14.8 mₑ along b, 180 along a and 650 along c, with a harmonic mean of 40.3. Their density-of-states mass, that of one band with both spins which would hold as many carriers as all their valleys do, is 14.8 mₑ. Two bands of one spin meet at the edge. The other spin's edge lies about 1.24 eV higher.", "Holes, whose edge lies at Γ: 1.88 mₑ along b, 7.00 along c and 62 along a, with a harmonic mean of 4.35. Their density-of-states mass, that of one band with both spins which would hold as many carriers as all their valleys do, is 3.51 mₑ. At the edge's own wavevector, the next band of its spin lies 0.02 eV lower. Among the states within 0.1 eV of the edge, that vertical distance falls to zero. The other spin's edge lies about 2.35 eV lower.", "The gap of these bands, 0.92 eV, is well under HSE06's, 2.43, but HSE06 can overstate the gaps of such compounds, so either may be the nearer.", "The remaining notes are on the crystal's structure and ground state.", "The magnetic order is undecided, since the lowest states are too close to rank with confidence."], "on_the_method": {"known_error": "We have no test on magnets or on bands as narrow as its electrons' and holes', whose masses depend strongly on the functional and the U, and whose real carriers often hop as small polarons."}}, "run_times": {"this_property": ["r²SCAN+U single point with band energies, 6 runs (56 atoms, 64 k-points, spin-polarised): from 70 s (bands at 1 k-point) to 7.3 min (bands at 320 k-points) on 16 vCPUs (AMD EPYC), summing to 21 min.", "BoltzTraP2, band interpolation and Boltzmann transport (56 atoms, 12 bands, 168 irreducible k-points): 5 s on 4 vCPUs (AMD EPYC).", "Together these used 5.6 vCPU-hours."]}}